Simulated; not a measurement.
{"formula": "PtSn", "space_group": "P6_3/mmc", "property": "relaxed structure and ground state", "method": {"name": "SCAN", "program": "VASP 6.6.1", "in_general": "The crystal is relaxed with density functional theory in VASP, a plane-wave PAW code, using SCAN, a meta-GGA functional, with spin. DFT starts from a learned potential's guess (PET-MAD or PET-OMat) where that lies near the starting structure, and from the starting structure too where the guess goes far. A few collinear magnetic orders are tried wherever a moment survives, and the relaxation keeps the starting symmetry unless such an order lowers it. All this is at 0 K, for perfectly ordered crystals, without zero-point energy, spin–orbit coupling, a Hubbard U or long-range dispersion forces. VASP gives the energies, forces and stresses, and our own optimiser moves the atoms and the cell, with the stress corrected for the finite cutoff."}, "values": {"volume_Å3_per_atom": 19.83, "density_g_per_cm3": 13.14, "formation_energy_eV_per_atom": -0.683, "band_gap_eV": 0.0, "magnetic_order": "none"}, "structure": {"cell": {"a": 4.113, "c": 5.415}, "sites": [["Pt", "2a", 0, 0, 0], ["Sn", "2c", "1/3", "2/3", 0.25]], "relaxed_in": "SCAN", "starting_structure": "a measured one from the Crystallography Open Database", "before_relaxation": {"space_group": "P6_3/mmc", "cell": {"a": 4.108, "c": 5.45}, "sites": [["Pt", "2a", 0, 0, 0], ["Sn", "2c", "1/3", "2/3", 0.25]]}}, "measured": ["Measured at an unlisted temperature: a = 4.108 Å and c = 5.450 Å (Durussel et al., Journal of Alloys and Compounds 215, 175, 1994; COD 1539840). The relaxed volume is 0.4% smaller."], "notes_on_the_results": {"notes": ["Relaxed PtSn: space group P6_3/mmc, 4 atoms in the primitive cell, 19.83 Å³ per atom, 13.14 g/cm³", "Neighbours: Pt has 2 Pt at 2.71 Å and 6 Sn at 2.73 Å. Sn has 6 Pt at 2.73 Å. The shortest Sn–Sn distance is 3.60 Å.", "Formation energy: −0.683 eV per atom, from fcc Pt (space group Fm-3m, ferromagnetic in SCAN, unlike the real metal) and grey Sn (space group Fd-3m).", "Magnetism: no moments. No lower state came from starting with parallel spins.", "Band gap (SCAN): none, so it is a metal. The density of states at the Fermi level, averaged over about 0.1 eV, is 0.33 per eV per atom."]}, "run_times": {"this_calculation": ["VASP, SCAN single point, 3 runs (4 atoms, light settings): from 50 s (384 k-points) to 2.0 min (384 k-points, spin-polarised) on 4 vCPUs (AMD EPYC), summing to 4.1 min.", "The learned potential PET-OMat, finite-difference Hessian to precondition DFT's relaxation, 2 runs (4 atoms): 9 to 14 s each on 4 vCPUs.", "VASP, SCAN relaxation (4 atoms, 294 k-points, 4 steps): 4.4 min on 4 vCPUs (AMD EPYC).", "VASP, SCAN relaxation (4 atoms, 1,690 k-points, 4 steps): 6.5 min on 16 vCPUs (AMD EPYC).", "VASP, SCAN single point with band energies (4 atoms, 800 k-points, bands at 146 k-points): 6.7 min on 4 vCPUs (AMD EPYC).", "Together these used 2.8 vCPU-hours."]}}